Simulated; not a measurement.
{"formula": "SrGe2O5", "space_group": "C2/c", "property": "lattice thermal conductivity", "of": {"temperature_K": 600}, "method": {"name": "the phonons' Boltzmann equation by relaxation times, with three-phonon and isotope scattering, and wave-like tunnelling between branches, on forces from r²SCAN", "program": "The DFT code and phono3py 4.13, with our own scripts for the force constants", "known_error": "In our tests near 300 K, some in PBEsol, crystals that were too anharmonic for this method or had imaginary modes came out at 0.3 to 4 times the measured value."}, "notes": ["The crystal is taken as perfectly ordered, and any mixing of its elements on one kind of site, as in a solid solution, would usually lower the conductivity, and greatly if their masses differ widely.", "An element's sites are numbered in the order in which the structure lists them.", "Wavevectors q are in the reciprocal axes of the conventional cell.", "The remaining notes are on the crystal's structure and ground state.", "The gap in r²SCAN is typically 20 to 30% too narrow, by our tests."], "caution": "Some of these results are doubtful; see the notes after them.", "values": {"conductivity_W_per_m_K": null}, "structure": {"cell": {"a": 6.701, "b": 8.995, "c": 6.923, "beta": 112.67}, "sites": [["Sr", "4e", 0, 0.3352, 0.25], ["Ge", "4a", 0, 0, 0], ["Ge", "4e", 0, 0.6918, 0.25], ["O", "4e", 0, 0.063, 0.25], ["O", "8f", 0.1008, 0.1963, 0.6], ["O", "8f", 0.1957, 0.4279, 0.9248]], "relaxed_in": "r²SCAN", "starting_structure": "a guess, made by putting other elements into another crystal's structure, and relaxing or resizing it with learned potentials"}, "ground_state": {"method": "r²SCAN", "program": "dft", "energy_above_hull_meV_per_atom": 11, "magnetic_order": "none"}, "notes_on_the_results": {"notes": ["The conductivity isn't settled, since the fitted force constants give imaginary phonons, among them a long sound wave of 8i cm⁻¹ at q = (0, 1/5, 0) (in the Brillouin zone of C2/c), moving the atoms mostly along c, with 42% of its kinetic energy on Ge (21% on Ge2 and 21% on Ge1), 33% on Sr and 25% on O (10% on O2), which may be the fit's error or a real instability.", "With the imaginary modes simply left out, phono3py gives 3.0 W/(m K) at 600 K, as a mean over directions, with principal values from 2.6 to 3.5. That is by relaxation times and tunnelling, and without four-phonon scattering. It may be far off, and counts as no value. In our test in DFT, five real crystals with modes of up to 110i cm⁻¹ came out at 0.3 to 1.9 times their measured conductivities.", "A separate calculation of its harmonic spectrum, by frozen waves, found no imaginary mode at its own wavevectors."]}, "run_times": {"this_property": ["Drawing of randomly displaced supercells: 3 s on 4 vCPUs (AMD EPYC).", "r²SCAN single point, 70 runs: from 9 s (80 atoms, 4 k-points) to 26 s (80 atoms, 12 k-points) on 16 vCPUs (AMD EPYC), summing to 15 min.", "r²SCAN single point, 20 runs: from 19 s (48 atoms, 2×2×2 k-mesh) to 35 s (80 atoms, 3 k-points) on 4 vCPUs (AMD EPYC), summing to 9.0 min.", "r²SCAN DFPT permittivity and Born charges with their ground state (16 atoms, 48 k-points, further k-points of its own for the field's response): 18 s on 16 vCPUs (AMD EPYC).", "phono3py, harmonic phonons, after a fit of force constants to given forces (16 atoms, 490 q-points): 1.9 min on 16 vCPUs (AMD EPYC).", "phono3py, phonon Boltzmann transport by relaxation times with three-phonon scattering, after a fit of force constants to given forces (16 atoms, 490 q-points): 5.4 min on 16 vCPUs (AMD EPYC).", "Together these used 6.6 vCPU-hours."]}}